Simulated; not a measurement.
{"formula": "C14H12N4O2S", "space_group": "P-1", "property": "orbital make-up of the electronic states", "method": {"name": "r²SCAN+rVV10, with Löwdin's projections of the states", "program": "our DFT code", "known_error": "In our tests on 61 crystals, our DFT code and VASP agreed within 0.05 eV on a centre and 1 point on a share nine times in ten, but another choice of orbitals often changes a share by 10 to 60% of itself, and typically moves a centre by 0.1 eV, or by 0.3 for an early metal's d and 0.7 for a metal's p."}, "notes": ["Our DFT code projects the states on free atoms' orbitals, made orthogonal by Löwdin's method, and our own script averages over energy, so counts and shares are approximate.", "A shell's centre is the mean energy of the middle 80% of its filled states, over all its element's atoms, and its marks are the means around their 10% and 90% points. Its count includes its share of the bonds, so a formally empty shell has one too.", "What a shell has below the lowest energy that is counted, as in the 2s bands of N, O and F, is left out, so its count can be short.", "Energies are from the valence-band top, and states are counted down to −12 eV. A shell may have gaps between its marks, so its centre is a mean and needn't be a level. Weight in a distant band can pull a mark far out, and the centre too.", "The shares of the highest filled and the lowest empty state are means over any states that are degenerate with them. Those within 0.3 eV can differ, since a flatter band nearby can outweigh that state.", "The rest of the states lies in shells that aren't named, such as most elements' outer s, or in no orbital, as between the atoms.", "The remaining notes are on the crystal's structure and ground state.", "In a crystal of molecules, the gap in r²SCAN+rVV10 was typically 35 to 45% narrower than by G₀W₀ in our tests."], "structure": {"cell": {"a": 5.538, "b": 8.955, "c": 13.981, "alpha": 75.69, "beta": 84.12, "gamma": 75.97}, "sites": [["C", "2i", 0.0305, 0.3455, 0.1341], ["C", "2i", 0.0562, 0.1643, 0.0376], ["C", "2i", 0.0525, 0.5466, 0.7135], ["C", "2i", 0.1075, 0.4378, 0.1962], ["C", "2i", 0.1348, 0.7599, 0.3604], ["C", "2i", 0.1753, 0.2169, 0.1037], ["C", "2i", 0.1799, 0.7467, 0.9815], ["C", "2i", 0.2128, 0.4498, 0.5813], ["C", "2i", 0.3109, 0.9746, 0.382], ["C", "2i", 0.3146, 0.8568, 0.3313], ["C", "2i", 0.331, 0.067, 0.7693], ["C", "2i", 0.339, 0.952, 0.7176], ["C", "2i", 0.4807, 0.07, 0.3582], ["C", "2i", 0.4964, 0.8378, 0.2535], ["H", "2i", -0.0018, 0.7827, 0.4196], ["H", "2i", 0.1097, 0.5576, 0.1527], ["H", "2i", 0.1432, 0.0651, 0.0053], ["H", "2i", 0.1709, 0.989, 0.4413], ["H", "2i", 0.1913, 0.0847, 0.8281], ["H", "2i", 0.3001, 0.3826, 0.217], ["H", "2i", 0.2048, 0.8779, 0.7364], ["H", "2i", 0.315, 0.76, 0.0277], ["H", "2i", 0.3624, 0.1635, 0.1279], ["H", "2i", 0.38, 0.6691, 0.2294], ["H", "2i", 0.4763, 0.5946, 0.555], ["H", "2i", 0.4745, 0.1602, 0.3982], ["O", "2i", 0.2564, 0.3733, 0.5165], ["O", "2i", 0.509, 0.7292, 0.2004], ["N", "2i", 0.0345, 0.4404, 0.6596], ["N", "2i", 0.1388, 0.649, 0.3154], ["N", "2i", 0.2263, 0.6212, 0.676], ["N", "2i", 0.3214, 0.5627, 0.5945], ["S", "2i", 0.2546, 0.5981, 0.919]], "relaxed_in": "r²SCAN+rVV10", "starting_structure": "a measured one from the Crystallography Open Database"}, "values": {"filled_shells": {"C 2p": {"electrons_per_atom": 2.7, "centre_eV": -4.94, "lower_mark_eV": -9.3, "upper_mark_eV": -0.7}, "H 1s": {"electrons_per_atom": 0.6, "centre_eV": -6.1, "lower_mark_eV": -9.6, "upper_mark_eV": -3.2}, "O 2p": {"electrons_per_atom": 4.7, "centre_eV": -4.31, "lower_mark_eV": -8.5, "upper_mark_eV": -0.8}, "N 2p": {"electrons_per_atom": 3.2, "centre_eV": -5.07, "lower_mark_eV": -9.8, "upper_mark_eV": -0.8}, "S 3p": {"electrons_per_atom": 3.7, "centre_eV": -3.13, "lower_mark_eV": -7.2, "upper_mark_eV": -0.8}}, "shares_within_0.3_eV_of_the_valence_band_top_percent": {"C 2p": 60, "N 2p": 20, "O 2p": 15, "S 3p": 2, "H 1s": 1, "the rest": 2}, "shares_within_0.3_eV_of_the_conduction_band_bottom_percent": {"C 2p": 68, "N 2p": 23, "O 2p": 6, "H 1s": 1, "the rest": 3}, "shares_of_the_highest_filled_state_percent": {"C 2p": 41, "N 2p": 35, "O 2p": 19, "H 1s": 2, "S 3p": 1, "the rest": 2}, "shares_of_the_lowest_empty_state_percent": {"C 2p": 68, "N 2p": 22, "O 2p": 6, "H 1s": 1, "the rest": 3}}, "ground_state": {"method": "r²SCAN+rVV10", "program": "our DFT code", "energy_above_hull_meV_per_atom": 265, "magnetic_order": "none"}, "notes_on_the_results": {"notes": ["The remaining notes are on the crystal's structure and ground state.", "Its volume ends 7% smaller than in the measured structure from which it began. The calculation leaves out thermal and zero-point expansion."]}, "run_times": {"this_property": ["Our DFT code, r²SCAN+rVV10 single point with density of states (66 atoms, 45 k-points, 308-point k-mesh for the density of states): 6.5 min on 16 vCPUs (Intel Xeon)."]}}